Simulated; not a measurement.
{"formula": "SnGeVO6", "space_group": "P4_2nm", "property": "relaxed structure and formation energy", "method": {"name": "r²SCAN+U (U = 1 eV on V)", "program": "dft", "known_error": "On oxides and halides with a U in our tests, it missed measured formation enthalpies by 0.03 eV per atom and volumes by 1% on average. Its competing phases and elements may have used any of our builds. Put on one zero, their energies agreed within 0.13 meV per atom in nine of ten, but about one magnetic run in fifty ended in another state."}, "notes": ["A learned potential took the relaxation's first steps, and DFT finished it. No distortion of lower symmetry was looked for, except any that an order of spins or orbitals brings, so the crystal may be unstable against one.", "The values with spin–orbit coupling rest on a further run, with no atom moved and the spins started along c. All the others leave it out.", "The hull is built from a list of measured and predicted phases of these elements, in the same method. Most of those were relaxed by a learned potential and then loosely by DFT, which in a few left the potential's cell as it was.", "The energies of the metals with a U, and of O₂, F₂ and Cl₂, each have a shift that is fitted to measured formation enthalpies.", "A label such as O1 counts that element's sites, in the structure's order.", "Our list of phases has no other structure of this formula, so none was compared.", "In our tests on six oxides and oxyhalides of Ti or V with one d electron, the gap in r²SCAN with a U was 0.1 to 0.7 eV too narrow in three, but about 0.8 too wide in the three whose measured gaps are only 0.1 to 0.2 eV.", "r²SCAN+U can choose the wrong magnetic order, or give one to a crystal that really has none.", "A U can give moments to a compound with one d electron that really has none, as it does the metal SrVO₃, and VO₂, whose ions really pair."], "caution": "Some of these results are doubtful; see the notes after them.", "values": {"formation_energy_eV_per_atom": -2.095, "energy_above_hull_meV_per_atom": 24, "band_gap_eV": 1.66, "gap_is_direct": false, "least_direct_gap_eV": 1.71, "density_g_per_cm3": 6.02, "volume_Å3_per_atom": 10.36, "magnetic_order": "antiferromagnetic", "kind_of_order_is_decided_in_this_method": true, "net_moment_μB_per_formula_unit": 0.0, "formation_energy_with_spin_orbit_eV_per_atom": -2.092, "band_gap_with_spin_orbit_eV": 1.66, "dimensions_of_bonding": 3, "is_polar": true, "nearest_neighbours_Å": {"Ge–O": 1.89, "V–O": 1.92, "Sn–O": 2.03}, "neighbours": {"Sn": "6 O (2 at 2.03, 2 at 2.05 and 2 at 2.07 Å) [SnO₆ octahedron, angles 77 to 101°]", "Ge": "6 O (2 at 1.89, 2 at 1.90 and 2 at 1.92 Å) [GeO₆ octahedron, angles 77 to 99°]", "V": "6 O (2 at 1.92, 2 at 1.93 and 2 at 1.97 Å) [VO₆ octahedron, angles 75 to 100°]", "O1": "1 Ge at 1.90 Å, 1 V at 1.93 Å and 1 Sn at 2.03 Å", "O2": "1 Ge at 1.92 Å, 1 V at 1.92 Å and 1 Sn at 2.07 Å", "O3": "1 Ge at 1.89 Å, 1 V at 1.97 Å and 1 Sn at 2.05 Å"}, "shortest_distances_of_other_pairs_Å": {"Ge–V": 3.01, "Sn–V": 3.03, "Sn–Ge": 3.03}, "lowest_mixture_of_other_formulas": [{"formula": "Ge2VO6", "space_group": "P4_2/mnm", "share_of_atoms": 0.5, "formation_energy_eV_per_atom": -2.104, "structure_is_from": "our own calculations"}, {"formula": "SnO2", "space_group": "P4_2/mnm", "share_of_atoms": 0.333, "formation_energy_eV_per_atom": -1.968, "structure_is_from": "the Materials Project"}, {"formula": "VO2", "space_group": "P2_1/c", "share_of_atoms": 0.167, "formation_energy_eV_per_atom": -2.465, "structure_is_from": "our own calculations"}], "energy_above_that_mixture_meV_per_atom": 24}, "structure": {"cell": {"a": 4.534, "c": 9.077}, "sites": [["Sn", "2a", 0, 0, 0], ["Ge", "2a", 0, 0, 0.3342], ["V", "2a", 0, 0, 0.6663], ["O", "4c", 0.1835, 0.1835, 0.4981], ["O", "4c", 0.2012, 0.2012, 0.178], ["O", "4c", 0.2051, 0.2051, 0.8273]], "relaxed_in": "r²SCAN+U (U = 1 eV on V)", "before_relaxation": {"source": "a calculated one from the Alexandria database", "space_group": "P4_2nm", "cell": {"a": 4.606, "c": 9.207}, "sites": [["Sn", "2a", 0, 0, 0], ["Ge", "2a", 0, 0, 0.3339], ["V", "2a", 0, 0, 0.6666], ["O", "4c", 0.1831, 0.1831, 0.4978], ["O", "4c", 0.1998, 0.1998, 0.1775], ["O", "4c", 0.2039, 0.2039, 0.8271]]}}, "notes_on_the_results": {"notes": ["Through its 6 O, Sn shares edges with 1 Ge and 1 V, and corners with 4 Ge and 4 V. Through its 6 O, Ge shares edges with 1 Sn and 1 V, and corners with 4 Sn and 4 V. Through its 6 O, V shares edges with 1 Sn and 1 Ge, and corners with 4 Sn and 4 Ge.", "The formation energy is relative to grey Sn, diamond Ge, V's fitted energy and O₂'s fitted energy.", "Occupations of the d shells' natural orbitals, out of 1 for each spin, with U = 1 eV on V: V, majority 0.98, 0.35, 0.30, 0.23, 0.22 and minority 0.30, 0.29, 0.18, 0.17, 0.07.", "The electrons with a U may settle in several states, and this is the lowest that a search found in this cell.", "The band gap is indirect, from X to a point near k = (0.36, 0.36, 0.04). The least direct gap lies at a point near k = (0.31, 0.31, 0). Here k is in the reciprocal axes of the conventional cell."]}, "run_times": {"relaxation_and_ground_state": ["The learned potential PET-OMat, first guess at the structure, which DFT may not use (18 atoms): 7 s on 4 vCPUs (AMD EPYC).", "r²SCAN+U single point, 11 runs: from 12 s (18 atoms, 75 k-points, light settings) to 35 s (18 atoms, 75 k-points, spin-polarised) on 4 vCPUs (AMD EPYC), summing to 4.7 min.", "r²SCAN+U single point, 4 runs (spin-polarised): from 14 s (36 atoms, 32 k-points, light settings) to 20 s (18 atoms, 192 k-points) on 16 vCPUs (AMD EPYC), summing to 70 s.", "r²SCAN+U search for the lowest filling of the orbitals, 2 runs (18 atoms, spin-polarised, light settings): 14 s (16 k-points) and 61 s (18 k-points) on 4 vCPUs (AMD EPYC).", "r²SCAN+U relaxation (18 atoms, 75 k-points, spin-polarised, 6 steps): 13 s on 16 vCPUs (AMD EPYC).", "r²SCAN+U single point with band energies, 3 runs (18 atoms, 192 k-points, spin-polarised): from 22 s (bands at 53 k-points) to 30 s (bands at 90 k-points) on 16 vCPUs (AMD EPYC), summing to 74 s.", "r²SCAN+U single point with band energies (18 atoms, 36 k-points, bands at 19 k-points, spin-polarised): 37 s on 4 vCPUs (AMD EPYC).", "r²SCAN+U+SOC single point with band energies (18 atoms, 36 k-points, bands at 19 k-points): 56 s on 16 vCPUs (AMD EPYC).", "Together these used 83 vCPU-minutes."]}}